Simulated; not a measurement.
{"formula": "CuHf4S8", "space_group": "F-43m", "property": "plasma frequency and Fermi velocity", "method": {"name": "r²SCAN", "program": "The DFT code and BoltzTraP2 26.3.1", "known_error": "In our tests on 28 metals, its plasma frequencies missed the measured ones by 13% in the median and were mostly too high, most of all in the magnets Fe and FeSn, at 1.7 and 2.6 times the measured."}, "notes": ["BoltzTraP2 interpolated the bands from 35 irreducible k-points. The sums over the Fermi surface are at 300 K, without spin–orbit coupling. The plasma frequency is Drude's, unscreened. All electrons are taken to have one mean free path λ, which isn't calculated. Correlations that make electrons heavier are left out."], "structure": {"cell": {"a": 10.325}, "sites": [["Cu", "4a", 0, 0, 0], ["Hf", "16e", 0.3775, 0.3775, 0.3775], ["S", "16e", 0.128, 0.128, 0.128], ["S", "16e", 0.6224, 0.6224, 0.6224]], "relaxed_in": "r²SCAN", "starting_structure": "a calculated one, made by putting other elements into a structure from the Materials Project or the Crystallography Open Database and relaxing it with the learned potential PET-OMat"}, "values": {"plasma_frequency_eV": 2.61, "rms_fermi_velocity_1e5_m_per_s": 4.75, "resistivity_times_mean_free_path_1e-16_ohm_m2": 34.8}, "ground_state": {"method": "r²SCAN", "program": "dft", "energy_above_hull_meV_per_atom": 14, "magnetic_order": "none"}, "notes_on_the_results": {"notes": ["On their own k-mesh, these sums have 0.25 states per eV and atom at the Fermi level.", "The remaining notes are on the crystal's structure and ground state.", "The ground state's Fermi level lies about 0.7 eV above a gap of about 0.6 eV, with 1 electron between them for every 13 atoms."]}, "run_times": {"this_property": ["r²SCAN single point with band energies, 2 runs (13 atoms, 6×6×6 k-mesh): 30 s (bands at 20 k-points) and 38 s (bands at 35 k-points) on 4 vCPUs (AMD EPYC).", "r²SCAN single point with band energies (13 atoms, 6×6×6 k-mesh, bands at 320 k-points): 48 s on 16 vCPUs (AMD EPYC).", "BoltzTraP2, band interpolation and Boltzmann transport, 2 runs (13 atoms, 3 bands): 2 s (20 irreducible k-points) and 2 s (35 irreducible k-points) on 4 vCPUs (Intel Xeon).", "Together these used 18 vCPU-minutes."]}}